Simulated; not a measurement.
{"formula": "HoReB4", "space_group": "Pbam", "property": "plasma frequency and Fermi velocity", "method": {"name": "r²SCAN", "program": "Our DFT code and BoltzTraP2 26.3.1", "known_error": "In our tests on 28 metals, its plasma frequencies missed the measured ones by 13% in the median and were mostly too high, most of all in the magnets Fe and FeSn, at 1.7 and 2.6 times the measured."}, "notes": ["BoltzTraP2 interpolated the bands from 390 irreducible k-points. The sums over the Fermi surface are at 300 K, without spin–orbit coupling. The plasma frequency is Drude's, unscreened. All electrons are taken to have one mean free path λ, which isn't calculated. Correlations that make electrons heavier are left out.", "The remaining notes are on the crystal's structure and ground state.", "Ho is calculated as trivalent, with its 4f electrons held in the core, so their moment and levels are left out. Its PAW file is pslibrary's, regenerated with an added f projector that was set by agreement with VASP.", "The ground state's values with spin–orbit coupling are our DFT code's without it, plus the changes that VASP finds in r²SCAN, since our DFT code can't add it with our PAW files that hold 4f electrons in the core."], "values": {"plasma_frequency_eV": 2.48, "rms_fermi_velocity_1e5_m_per_s": 3.08, "resistivity_times_mean_free_path_1e-16_ohm_m2": 26.8, "lowest_plasma_frequency_eV": 1.86, "highest_plasma_frequency_eV": 2.88, "resistivity_times_mean_free_path_along_best_axis_1e-16_ohm_m2": 20.3, "resistivity_times_mean_free_path_along_worst_axis_1e-16_ohm_m2": 44.0}, "structure": {"cell": {"a": 5.943, "b": 11.495, "c": 3.598}, "sites": [["Ho", "4g", 0.1263, 0.1501, 0], ["Re", "4g", 0.1329, 0.4129, 0], ["B", "4h", 0.0227, 0.6923, 0.5], ["B", "4h", 0.114, 0.5475, 0.5], ["B", "4h", 0.1366, 0.9687, 0.5], ["B", "4h", 0.2124, 0.8153, 0.5]], "relaxed_in": "r²SCAN", "starting_structure": "a calculated one from the Materials Project"}, "ground_state": {"method": "r²SCAN", "program": "our DFT code", "energy_above_hull_meV_per_atom": 0, "magnetic_order_without_4f_moments": "none"}, "notes_on_the_results": {"notes": ["The plasma frequency is 2.88 eV along a, 2.58 along c and 1.86 along b, with a root mean square of 2.48. On their own k-mesh, these sums have 0.25 states per eV and atom at the Fermi level.", "The resistivity times λ is 20.3 × 10⁻¹⁶ Ω m² along a, 25.1 along c and 44.0 along b, with a harmonic mean of 26.8."]}, "run_times": {"this_property": ["Our DFT code, r²SCAN single point with band energies, 5 runs (24 atoms, 210 k-points): from 14 s (bands at 66 k-points) to 29 s (bands at 390 k-points) on 16 vCPUs (AMD EPYC), summing to 1.9 min.", "BoltzTraP2, band interpolation and Boltzmann transport, 3 runs (24 atoms, 6 bands): from 3 s (66 irreducible k-points) to 3 s (390 irreducible k-points) on 4 vCPUs (Intel Xeon), summing to 9 s.", "Together these used 32 vCPU-minutes."]}}